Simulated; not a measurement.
{"series": "Wet etching by HBr, with 3 further water molecules: In(OH)₂(H₂O) bound to an element of group V", "what_changes": "the group that leaves", "about": "These values are gathered from the members' own records, and the series may have further members that aren't given here. A pair of members is compared in the methods that have both. The methods disagree on it if two put it in opposite orders, each by more than any stated margin, and it's otherwise too close to tell if one is within that margin. Signs are counted likewise. A percentage is null where the mean size is within the margin. Agreement between methods doesn't show that they're right.", "quantities": [{"quantity": "the free-energy barrier at 25 °C, in kJ/mol, as the largest rise from the separate reactants, their complex or an intermediate", "methods_and_checks": ["Each cluster is a free molecule, whose name gives the bond that breaks after a dash, or as atoms 1 and 2 of its SMILES, and one step's rate isn't a film's etch rate. The functionals' values are def2-TZVPD single points by PySCF 2.15.1, in SMD water unless another continuum is named, on B3LYP-D4's structures, which a learned potential proposed, and with B3LYP-D4's vibrations. Any CCSD(T) is Psi4 1.11's DLPNO, with MP2's correction to the basis limit and ωB97M-V's solvation. The separate reactants are the cluster alone, and the etchant with its waters, each at 1 mol/L but for water, which is pure. Every method's barrier is along the path whose top is the lowest found by ωB97M-V, though it may start from a minimum beside that path, and every method's highest free energy is on that same path, which needn't be the lowest by the other methods. These calculations missed their check against measurements. ωB97M-V's barriers are 13 kJ/mol (17%) off on average for molecules in water, and order 49 of 53 clearly different pairs rightly, but its differences are about as far off as the measured ones are large. Against films' etch rates it's 27 kJ/mol (30%) off for Si, Ge and their compounds, and 44 (54%) too low for metals' oxides. It orders only 24 of 35 clear pairs of films rightly, and wrongly makes nitride faster than silica in dilute HF, and Ge slower than Si in H₂O₂.", "A metal starts with at most four neighbours here, fewer than it has in many solids, and so may react far more easily than its film. Its levels include its uptake of water, which is taken to be fast, so they aren't like for like with a nonmetal's. It can take up only the case's own few waters, which it shares with any second metal, so it may still have too few.", "The etchant's parts start together, and the cost of bringing them together from a dilute bath is left out."], "members": [{"member": "In(OH)₂(H₂O)–NH₂", "note": "Binding first. Its zero leaves out the coming together of Br⁻ and H₃O⁺ from a dilute bath, whose free energy is +25 kJ/mol by ωB97M-V at 1 mol/L, from three waters round each. The cluster's form has NH₃(In) and OH(In) in place of the named form's NH₂(In) and OH₂(In), since none was found that is clearly lower by ωB97M-V.", "ωB97M-V": 46.8, "PBE0-D3(BJ)": 45.1, "r²SCAN-D4": 48.5, "LC-ωPBE-D3(BJ)": 48.3, "ωB97M-V in C-PCM": 50.2}, {"member": "In(OH)₂(H₂O)–PH₂", "note": "Binding first. Its zero leaves out the coming together of Br⁻ and H₃O⁺ from a dilute bath, whose free energy is +25 kJ/mol by ωB97M-V at 1 mol/L, from three waters round each.", "ωB97M-V": 95.6, "PBE0-D3(BJ)": 76.6, "r²SCAN-D4": 76.7, "LC-ωPBE-D3(BJ)": 78.3, "CCSD(T)": 93.7, "ωB97M-V in C-PCM": 103.0}, {"member": "In(OH)₂(H₂O)–AsH₂", "note": "Binding first. Its zero leaves out the coming together of Br⁻ and H₃O⁺ from a dilute bath, whose free energy is +25 kJ/mol by ωB97M-V at 1 mol/L, from three waters round each.", "ωB97M-V": 102.7, "PBE0-D3(BJ)": 93.8, "r²SCAN-D4": 90.3, "LC-ωPBE-D3(BJ)": 86.9, "CCSD(T)": 108.5, "ωB97M-V in C-PCM": 117.8}, {"member": "In(OH)₂(H₂O)–SbH₂", "note": "Binding first. Its zero leaves out the coming together of Br⁻ and H₃O⁺ from a dilute bath, whose free energy is +25 kJ/mol by ωB97M-V at 1 mol/L, from three waters round each. Its record lists a doubt.", "ωB97M-V": 133.2, "PBE0-D3(BJ)": 128.4, "r²SCAN-D4": 125.5, "LC-ωPBE-D3(BJ)": 117.1, "ωB97M-V in C-PCM": 152.9}], "agreement": {"margin": 4.0, "all methods": {"on_each_member's_sign": {"agree": 4, "disagree": 0}, "on_each_pair's_order": {"agree": 6, "disagree": 0}}, "PBE0-D3(BJ) against ωB97M-V": {"on_each_member's_sign": {"agree": 4, "disagree": 0}, "on_each_pair's_order": {"agree": 6, "disagree": 0}, "mean_difference": -8.6, "mean_absolute_difference_as_percent_of_the_mean_size": 9.1, "mean_absolute_difference_in_changes_between_members_as_percent_of_their_mean_size": 21.0}, "r²SCAN-D4 against ωB97M-V": {"on_each_member's_sign": {"agree": 4, "disagree": 0}, "on_each_pair's_order": {"agree": 6, "disagree": 0}, "mean_difference": -9.32, "mean_absolute_difference_as_percent_of_the_mean_size": 10.8, "mean_absolute_difference_in_changes_between_members_as_percent_of_their_mean_size": 25.0}, "LC-ωPBE-D3(BJ) against ωB97M-V": {"on_each_member's_sign": {"agree": 4, "disagree": 0}, "on_each_pair's_order": {"agree": 6, "disagree": 0}, "mean_difference": -11.9, "mean_absolute_difference_as_percent_of_the_mean_size": 13.4, "mean_absolute_difference_in_changes_between_members_as_percent_of_their_mean_size": 21.3}, "ωB97M-V in C-PCM against ωB97M-V": {"on_each_member's_sign": {"agree": 4, "disagree": 0}, "on_each_pair's_order": {"agree": 6, "disagree": 0}, "mean_difference": 11.4, "mean_absolute_difference_as_percent_of_the_mean_size": 12.1, "mean_absolute_difference_in_changes_between_members_as_percent_of_their_mean_size": 21.3}, "CCSD(T) against ωB97M-V": {"on_each_member's_sign": {"agree": 2, "disagree": 0}, "on_each_pair's_order": {"agree": 1, "disagree": 0}, "mean_difference": 1.95, "mean_absolute_difference_as_percent_of_the_mean_size": 3.9, "mean_absolute_difference_in_changes_between_members_as_percent_of_their_mean_size": 108.5}}}, {"quantity": "the path's highest free energy above the separate reactants at 25 °C, in kJ/mol", "methods_and_checks": ["Each cluster is a free molecule, whose name gives the bond that breaks after a dash, or as atoms 1 and 2 of its SMILES, and one step's rate isn't a film's etch rate. The functionals' values are def2-TZVPD single points by PySCF 2.15.1, in SMD water unless another continuum is named, on B3LYP-D4's structures, which a learned potential proposed, and with B3LYP-D4's vibrations. Any CCSD(T) is Psi4 1.11's DLPNO, with MP2's correction to the basis limit and ωB97M-V's solvation. The separate reactants are the cluster alone, and the etchant with its waters, each at 1 mol/L but for water, which is pure. Every method's barrier is along the path whose top is the lowest found by ωB97M-V, though it may start from a minimum beside that path, and every method's highest free energy is on that same path, which needn't be the lowest by the other methods. These calculations missed their check against measurements. ωB97M-V's barriers are 13 kJ/mol (17%) off on average for molecules in water, and order 49 of 53 clearly different pairs rightly, but its differences are about as far off as the measured ones are large. Against films' etch rates it's 27 kJ/mol (30%) off for Si, Ge and their compounds, and 44 (54%) too low for metals' oxides. It orders only 24 of 35 clear pairs of films rightly, and wrongly makes nitride faster than silica in dilute HF, and Ge slower than Si in H₂O₂.", "A metal starts with at most four neighbours here, fewer than it has in many solids, and so may react far more easily than its film. Its levels include its uptake of water, which is taken to be fast, so they aren't like for like with a nonmetal's. It can take up only the case's own few waters, which it shares with any second metal, so it may still have too few.", "The etchant's parts start together, and the cost of bringing them together from a dilute bath is left out."], "members": [{"member": "In(OH)₂(H₂O)–NH₂", "ωB97M-V": -31.8, "PBE0-D3(BJ)": -23.2, "r²SCAN-D4": -32.7, "LC-ωPBE-D3(BJ)": -21.9, "ωB97M-V in C-PCM": -51.3}, {"member": "In(OH)₂(H₂O)–PH₂", "ωB97M-V": 22.4, "PBE0-D3(BJ)": 4.7, "r²SCAN-D4": 4.1, "LC-ωPBE-D3(BJ)": 6.4, "CCSD(T)": 21.3, "ωB97M-V in C-PCM": 9.7}, {"member": "In(OH)₂(H₂O)–AsH₂", "ωB97M-V": 28.3, "PBE0-D3(BJ)": 12.3, "r²SCAN-D4": 14.4, "LC-ωPBE-D3(BJ)": 11.2, "CCSD(T)": 31.2, "ωB97M-V in C-PCM": 26.6}, {"member": "In(OH)₂(H₂O)–SbH₂", "ωB97M-V": 59.2, "PBE0-D3(BJ)": 47.0, "r²SCAN-D4": 49.8, "LC-ωPBE-D3(BJ)": 41.8, "ωB97M-V in C-PCM": 61.5}], "agreement": {"margin": 4.0, "all methods": {"on_each_member's_sign": {"agree": 4, "disagree": 0}, "on_each_pair's_order": {"agree": 6, "disagree": 0}}, "PBE0-D3(BJ) against ωB97M-V": {"on_each_member's_sign": {"agree": 4, "disagree": 0}, "on_each_pair's_order": {"agree": 6, "disagree": 0}, "mean_difference": -9.32, "mean_absolute_difference_as_percent_of_the_mean_size": 38.5, "mean_absolute_difference_in_changes_between_members_as_percent_of_their_mean_size": 29.7}, "r²SCAN-D4 against ωB97M-V": {"on_each_member's_sign": {"agree": 4, "disagree": 0}, "on_each_pair's_order": {"agree": 6, "disagree": 0}, "mean_difference": -10.6, "mean_absolute_difference_as_percent_of_the_mean_size": 30.0, "mean_absolute_difference_in_changes_between_members_as_percent_of_their_mean_size": 20.3}, "LC-ωPBE-D3(BJ) against ωB97M-V": {"on_each_member's_sign": {"agree": 4, "disagree": 0}, "on_each_pair's_order": {"agree": 6, "disagree": 0}, "mean_difference": -10.2, "mean_absolute_difference_as_percent_of_the_mean_size": 42.6, "mean_absolute_difference_in_changes_between_members_as_percent_of_their_mean_size": 29.8}, "ωB97M-V in C-PCM against ωB97M-V": {"on_each_member's_sign": {"agree": 4, "disagree": 0}, "on_each_pair's_order": {"agree": 6, "disagree": 0}, "mean_difference": -7.9, "mean_absolute_difference_as_percent_of_the_mean_size": 25.5, "mean_absolute_difference_in_changes_between_members_as_percent_of_their_mean_size": 27.4}, "CCSD(T) against ωB97M-V": {"on_each_member's_sign": {"agree": 2, "disagree": 0}, "on_each_pair's_order": {"agree": 1, "disagree": 0}, "mean_difference": 0.9, "mean_absolute_difference_as_percent_of_the_mean_size": 7.9, "mean_absolute_difference_in_changes_between_members_as_percent_of_their_mean_size": 67.8}}}, {"quantity": "the free energy of the whole reaction with the neutral reagent, between separate molecules with no explicit water at 25 °C, in kJ/mol", "methods_and_checks": ["Each cluster is a free molecule, whose name gives the bond that breaks after a dash, or as atoms 1 and 2 of its SMILES, and one step's rate isn't a film's etch rate. The functionals' values are def2-TZVPD single points by PySCF 2.15.1, in SMD water unless another continuum is named, on B3LYP-D4's structures, which a learned potential proposed, and with B3LYP-D4's vibrations. Any CCSD(T) is Psi4 1.11's DLPNO, with MP2's correction to the basis limit and ωB97M-V's solvation. The separate reactants are the cluster alone, and the etchant with its waters, each at 1 mol/L but for water, which is pure.", "Against eight measured equilibria, ωB97M-V's net reactions are 28 kJ/mol (109%) too favourable for the four in which HF replaces a borate's OH, and 6 (47%) off on average for the rest."], "members": [{"member": "In(OH)₂(H₂O)–NH₂", "note": "The form of [NH2][In]([OH])([OH])<-[OH2] that is used has NH₃(In) and OH(In) in place of the named form's NH₂(In) and OH₂(In), since none was found that is clearly lower by ωB97M-V.", "ωB97M-V": -68.9, "PBE0-D3(BJ)": -71.7, "r²SCAN-D4": -69.3, "LC-ωPBE-D3(BJ)": -62.2, "CCSD(T)": -68.0, "ωB97M-V in C-PCM": -68.1}, {"member": "In(OH)₂(H₂O)–PH₂", "ωB97M-V": -80.4, "PBE0-D3(BJ)": -75.4, "r²SCAN-D4": -78.4, "LC-ωPBE-D3(BJ)": -80.6, "CCSD(T)": -80.4, "ωB97M-V in C-PCM": -78.9}, {"member": "In(OH)₂(H₂O)–AsH₂", "ωB97M-V": -63.1, "PBE0-D3(BJ)": -58.4, "r²SCAN-D4": -61.9, "LC-ωPBE-D3(BJ)": -65.8, "CCSD(T)": -62.9, "ωB97M-V in C-PCM": -62.1}, {"member": "In(OH)₂(H₂O)–SbH₂", "ωB97M-V": -49.0, "PBE0-D3(BJ)": -42.6, "r²SCAN-D4": -46.9, "LC-ωPBE-D3(BJ)": -51.9, "CCSD(T)": -49.1, "ωB97M-V in C-PCM": -48.5}], "agreement": {"margin": 4.0, "all methods": {"on_each_member's_sign": {"agree": 4, "disagree": 0}, "on_each_pair's_order": {"agree": 4, "disagree": 0, "too_close_to_tell": 2}}, "PBE0-D3(BJ) against ωB97M-V": {"on_each_member's_sign": {"agree": 4, "disagree": 0}, "on_each_pair's_order": {"agree": 5, "disagree": 0, "too_close_to_tell": 1}, "mean_difference": 3.33, "mean_absolute_difference_as_percent_of_the_mean_size": 7.2, "mean_absolute_difference_in_changes_between_members_as_percent_of_their_mean_size": 27.9}, "r²SCAN-D4 against ωB97M-V": {"on_each_member's_sign": {"agree": 4, "disagree": 0}, "on_each_pair's_order": {"agree": 6, "disagree": 0}, "mean_difference": 1.23, "mean_absolute_difference_as_percent_of_the_mean_size": 2.2, "mean_absolute_difference_in_changes_between_members_as_percent_of_their_mean_size": 8.3}, "LC-ωPBE-D3(BJ) against ωB97M-V": {"on_each_member's_sign": {"agree": 4, "disagree": 0}, "on_each_pair's_order": {"agree": 5, "disagree": 0, "too_close_to_tell": 1}, "mean_difference": 0.225, "mean_absolute_difference_as_percent_of_the_mean_size": 4.8, "mean_absolute_difference_in_changes_between_members_as_percent_of_their_mean_size": 31.3}, "CCSD(T) against ωB97M-V": {"on_each_member's_sign": {"agree": 4, "disagree": 0}, "on_each_pair's_order": {"agree": 6, "disagree": 0}, "mean_difference": 0.25, "mean_absolute_difference_as_percent_of_the_mean_size": 0.5, "mean_absolute_difference_in_changes_between_members_as_percent_of_their_mean_size": 3.2}, "ωB97M-V in C-PCM against ωB97M-V": {"on_each_member's_sign": {"agree": 4, "disagree": 0}, "on_each_pair's_order": {"agree": 6, "disagree": 0}, "mean_difference": 0.95, "mean_absolute_difference_as_percent_of_the_mean_size": 1.5, "mean_absolute_difference_in_changes_between_members_as_percent_of_their_mean_size": 3.2}}}]}